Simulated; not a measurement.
{"formula": "MoCrB2", "space_group": "I-4m2", "property": "orbital make-up of the electronic states", "method": {"name": "r²SCAN, with Löwdin's projections of the states", "program": "our DFT code", "known_error": "In our tests on 61 crystals, our DFT code and VASP agreed within 0.05 eV on a centre and 1 point on a share nine times in ten, but another choice of orbitals often changes a share by 10 to 60% of itself, and typically moves a centre by 0.1 eV, or by 0.3 for an early metal's d and 0.7 for a metal's p."}, "notes": ["Our DFT code projects the states on free atoms' orbitals, made orthogonal by Löwdin's method, and our own script averages over energy, so counts and shares are approximate.", "A shell's centre is the mean energy of the middle 80% of its filled states, over all its element's atoms, and its marks are the means around their 10% and 90% points. Its count includes its share of the bonds, so a formally empty shell has one too.", "Energies are from the Fermi level, and states are counted down to −17 eV. A shell may have gaps between its marks, so its centre is a mean and needn't be a level. Weight in a distant band can pull a mark far out, and the centre too.", "Densities of states are of both spins, and are converged to about 5%, except beside narrow peaks and in dips. Those at the Fermi level are averaged over about 0.1 eV, so beside a steep edge they take in its tail.", "The rest of the states lies in shells that aren't named, such as most elements' outer s, or in no orbital, as between the atoms. Most metals' empty p shells aren't projected on, so their neighbours' counts and shares take in part of that weight.", "The remaining notes are on the crystal's structure and ground state.", "r²SCAN puts the magnetic metals Cr, Fe and Co too low in energy beside many of their compounds, so one that has been made can seem unstable, most of all where that element is among its competing phases.", "r²SCAN can give a metal moments that are too large, or that the real one lacks, and can choose the wrong order."], "values": {"filled_shells": {"Mo 4d": {"electrons_per_atom": 5.1, "centre_eV": -3.84, "lower_mark_eV": -7.8, "upper_mark_eV": -1.0}, "Cr 3d": {"electrons_per_atom": 5.1, "centre_eV": -2.65, "lower_mark_eV": -6.1, "upper_mark_eV": -0.5}, "B 2p": {"electrons_per_atom": 2.5, "centre_eV": -5.23, "lower_mark_eV": -9.5, "upper_mark_eV": -2.6}}, "states_at_the_fermi_level_per_eV_per_atom": 0.3, "mean_states_per_eV_per_atom_in_ranges_from_the_fermi_level": {"−1.5 to 0 eV": 0.41, "−0.3 to 0 eV": 0.28, "0 to 0.3 eV": 0.41, "0 to 1.5 eV": 0.58}, "shares_at_the_fermi_level_percent": {"Cr 3d": 58, "Mo 4d": 30, "B 2p": 10, "the rest": 3}, "states_at_the_fermi_level_per_eV_per_atom_of_its_element": {"Mo 4d": 0.36, "Cr 3d": 0.7, "B 2p": 0.058}}, "structure": {"cell": {"a": 3.046, "c": 16.294}, "sites": [["Mo", "4e", 0, 0, 0.1955], ["Cr", "4f", 0, 0.5, 0.0516], ["B", "4e", 0, 0, 0.3515], ["B", "4f", 0, 0.5, 0.5861]], "relaxed_in": "r²SCAN", "starting_structure": "a calculated one from the Open Quantum Materials Database"}, "ground_state": {"method": "r²SCAN", "program": "our DFT code", "energy_above_hull_meV_per_atom": 16, "magnetic_order": "antiferromagnetic"}, "notes_on_the_results": {"notes": ["Within 1.5 eV of the Fermi level the density of states, per eV and atom and averaged over about 0.1 eV, is highest (0.74) at +1.05 eV. Within 1.5 eV of the Fermi level it is lowest (0.24) at −1.35 eV."]}, "run_times": {"this_property": ["Our DFT code, r²SCAN single point with density of states (16 atoms, 648 k-points, 3,840-point k-mesh for the density of states, spin-polarised): 1.9 min on 16 vCPUs (AMD EPYC)."]}}